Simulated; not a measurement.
{"material": "Ag(111) on Al₂O₃(01−12) (corundum structure)", "family": "metal films on oxides and halides", "design": {"metal": "Ag(111)", "substrate": "Al2O3(01-12)"}, "interface": "Ag(111) on Al₂O₃(01−12) (corundum structure)", "metal_structure": "fcc", "model": "A clean film on a clean face, at 0 K. It is strained to a common cell with at least six of its atoms to a layer, and never to a smaller one or a multiple of that, even where the two lattices match, so it usually meets the face at many different sites. The work of adhesion is the work to part them, or twice the metal's surface energy if that is less. The contact angle follows from it by the Young–Dupré equation.", "method": "r²SCAN+rVV10 with PAW at 450 eV, in the DFT code. The learned potential PET-MAD searched for the face's reconstruction and the film's placing, and DFT relaxed the lowest that it found, with the ceramic's lower half held and the film's outer layers rigid. There is no dipole correction. Each material's crystal and surface energy, and an insulator's band edges, were calculated once beforehand, and aren't among this design's timed runs.", "check_against_measurements": {"summary": "The work of adhesion was compared with published wetting, mostly read at second hand (Harding 1970, Ogino 1973, Li 1992, Gladkikh 2015, and others). Nearly all is of liquid drops, whose works were divided by 0.78, the median ratio of the liquids' measured tensions to the calculated surface energies. On 46 pairs, changes were 0.73 J/m² off, against 0.84 for predicting none, but changes of substrate alone were no better than predicting none, and Fe, Co and Ni on silica came out about 1 J/m² too low. So the least change is supported only for a change of metal. A single contact angle, fitted to all pairs, does better, at 0.60. Pairs that reacted in the laboratory were left out, though some are allowed here, such as Ti on MgO. The angle was not scored, and the height and the barrier are unchecked. Three pairs that were found later, on Y₂O₃ and BaTiO₃, were missed by 0.4 to 0.6 J/m², and leave those figures nearly as they are. Only 16 of the listed crystals were compared, so the rest are unchecked, as are films of Sb, Bi and compounds.", "properties": {"work of adhesion": {"bar": "missed, with an error in a change of 0.73 J/m² where at most 0.45 was allowed, and 73% of signs right where 80% were needed", "least_change_taken_as_resolved": "0.8 J/m²"}}, "failed": {"a work of adhesion's change between two substrates": "an error in a change of 0.68 J/m², against a bar of 0.45 and 0.60 for predicting no change"}}, "work_of_adhesion_J_per_m2": 0.86, "work_to_part_J_per_m2": 0.86, "work_to_part_before_sides_relax_J_per_m2": 0.95, "work_to_part_by_PET_MAD_J_per_m2": 0.44, "given_back_as_sides_relax_J_per_m2": {"film": 0.01, "ceramic": 0.08}, "contact_angle_degrees": 108, "metal_surface_energy_J_per_m2": 1.24, "ceramic_surface_energy_mean_of_both_faces_J_per_m2": 2.17, "first_layer_above_highest_ceramic_atom_angstrom": 2.38, "first_layer_to_nearest_ceramic_atom": {"Ag–O": {"least_angstrom": 2.39, "mean_angstrom": 2.75, "film_atoms": 10, "film_atoms_near_the_least": 6, "near_means_within_angstrom": 0.35}, "Ag–Al": {"least_angstrom": 2.9, "mean_angstrom": 3.1, "film_atoms": 10, "film_atoms_near_the_least": 7, "near_means_within_angstrom": 0.35}}, "in_the_top_angstrom_of_a_cell_of_the_bare_face": "4 O and 2 Al", "area_angstrom2": 73.0, "film_principal_strains": [0.0259, -0.0106], "angle_as_laid_between_film_shortest_in_plane_bond_and_face_shortest_repeat_degrees": 0.0, "k_mesh": [5, 2, 1], "electron_barrier_with_HSE06_edges_eV": 4.15, "ceramic_HSE06_gap_on_its_mesh_eV": 8.16, "barrier_range_over_the_middle_atoms_eV": 0.13, "barrier_definition": "The bulk's HSE06 conduction edge, lined up on the electrostatic potential at the slab's middle atoms, less the slab's r²SCAN+rVV10 Fermi level. The range is the span of those atoms' line-ups. That span is between single sites of a thin, relaxed slab, and isn't the mean's error. In 173 test designs the innermost atoms alone moved the mean by at most about 0.25 eV.", "bulk_HSE06_and_r2SCAN_edges_seconds_on_16_CPUs": 27, "structure_relaxed_by_PET_MAD": {"cell_angstrom": [[0.0, 5.12, 0.0], [-14.256, 0.0, 0.0], [0.0, 0.0, 29.503]], "elements": ["O", "O", "O", "O", "O", "O", "Al", "Al", "Al", "Al", "Al", "Al", "O", "O", "O", "O", "O", "O", "Al", "Al", "Al", "Al", "Al", "Al", "O", "O", "O", "O", "O", "O", "O", "O", "O", "O", "O", "O", "Al", "Al", "Al", "Al", "Al", "Al", "O", "O", "O", "O", "O", "O", "Al", "Al", "Al", "Al", "Al", "Al", "O", "O", "O", "O", "O", "O", "O", "O", "O", "O", "O", "O", "Al", "Al", "Al", "Al", "Al", "Al", "O", "O", "O", "O", "O", "O", "Al", "Al", "Al", "Al", "Al", "Al", "O", "O", "O", "O", "O", "O", "Ag", "Ag", "Ag", "Ag", "Ag", "Ag", "Ag", "Ag", "Ag", "Ag", "Ag", "Ag", "Ag", "Ag", "Ag", "Ag", "Ag", "Ag", "Ag", "Ag", "Ag", "Ag", "Ag", "Ag", "Ag", "Ag", "Ag", "Ag", "Ag", "Ag", "Ag", "Ag", "Ag", "Ag", "Ag", "Ag", "Ag", "Ag", "Ag", "Ag"], "positions_angstrom": [[-7.894, 4.013, 5.5], [-3.142, 4.013, 5.5], [-12.646, 4.013, 5.5], [-8.739, 1.453, 5.5], [-3.987, 1.453, 5.5], [-13.491, 1.453, 5.5], [-7.263, 0.559, 5.905], [-2.511, 0.559, 5.905], [-12.015, 0.559, 5.905], [-9.37, 3.12, 5.905], [-4.618, 3.12, 5.905], [-14.122, 3.12, 5.905], [-5.682, 4.595, 6.42], [-0.93, 4.595, 6.42], [-10.434, 4.595, 6.42], [-6.199, 2.035, 6.42], [-1.447, 2.035, 6.42], [-10.951, 2.035, 6.42], [-7.113, 3.477, 7.186], [-2.361, 3.477, 7.186], [-11.865, 3.477, 7.186], [-9.52, 0.916, 7.186], [-4.768, 0.916, 7.186], [-0.016, 0.916, 7.186], [-7.862, 0.176, 7.635], [-3.11, 0.176, 7.635], [-12.614, 0.176, 7.635], [-8.772, 2.736, 7.635], [-4.019, 2.736, 7.635], [-13.524, 2.736, 7.635], [-5.49, 1.002, 8.912], [-0.738, 1.002, 8.912], [-10.242, 1.002, 8.912], [-6.391, 3.562, 8.912], [-1.639, 3.562, 8.912], [-11.143, 3.562, 8.912], [-9.502, 2.791, 9.304], [-4.75, 2.791, 9.304], [-14.254, 2.791, 9.304], [-7.13, 0.23, 9.304], [-2.378, 0.23, 9.304], [-11.882, 0.23, 9.304], [-8.048, 1.672, 9.998], [-3.296, 1.672, 9.998], [-12.8, 1.672, 9.998], [-8.584, 4.233, 9.998], [-3.832, 4.233, 9.998], [-13.336, 4.233, 9.998], [-9.505, 0.556, 10.692], [-4.751, 0.556, 10.687], [-14.254, 0.556, 10.695], [-7.13, 3.117, 10.687], [-2.376, 3.116, 10.692], [-11.883, 3.116, 10.696], [-5.487, 2.35, 11.08], [-0.734, 2.348, 11.088], [-10.24, 2.347, 11.087], [-6.394, 4.909, 11.08], [-1.64, 4.907, 11.086], [-11.146, 4.907, 11.088], [-7.856, 3.183, 12.376], [-3.098, 3.181, 12.384], [-12.602, 3.176, 12.391], [-8.783, 0.62, 12.385], [-4.026, 0.623, 12.375], [-13.534, 0.616, 12.389], [-7.132, 4.998, 12.785], [-2.378, 4.995, 12.796], [-11.878, 4.992, 12.801], [-9.506, 2.434, 12.798], [-4.749, 2.438, 12.786], [-0.004, 2.433, 12.801], [-5.684, 3.868, 13.554], [-0.941, 3.865, 13.578], [-10.433, 3.867, 13.576], [-6.197, 1.307, 13.554], [-1.45, 1.306, 13.573], [-10.942, 1.304, 13.58], [-7.2, 2.793, 14.122], [-2.467, 2.792, 14.154], [-11.955, 2.786, 14.16], [-9.415, 0.231, 14.156], [-4.681, 0.233, 14.122], [-14.184, 0.226, 14.153], [-7.883, 4.468, 14.506], [-3.17, 4.468, 14.505], [-12.655, 4.467, 14.504], [-8.71, 1.908, 14.505], [-3.998, 1.908, 14.505], [-13.488, 1.907, 14.503], [-5.281, 7.144, 16.85], [-3.833, 4.585, 16.947], [-8.13, 7.146, 16.944], [-6.681, 4.584, 16.848], [-10.967, 7.156, 16.955], [-9.586, 4.6, 16.995], [-13.836, 7.14, 16.908], [-12.381, 4.58, 16.914], [-16.634, 7.157, 16.99], [-15.248, 4.592, 16.952], [-5.274, 3.688, 19.24], [-3.852, 6.252, 19.285], [-8.108, 3.691, 19.284], [-6.687, 6.247, 19.24], [-10.982, 3.691, 19.307], [-9.533, 6.26, 19.315], [-13.814, 3.678, 19.272], [-12.403, 6.239, 19.273], [-16.683, 3.698, 19.314], [-15.235, 6.251, 19.302], [-5.267, 5.354, 21.65], [-3.841, 2.794, 21.65], [-8.118, 5.354, 21.65], [-6.692, 2.794, 21.65], [-10.969, 5.354, 21.65], [-9.544, 2.794, 21.65], [-13.821, 5.354, 21.65], [-12.395, 2.794, 21.65], [-16.672, 5.354, 21.65], [-15.246, 2.794, 21.65], [-5.267, 7.061, 24.003], [-3.841, 4.501, 24.003], [-8.118, 7.061, 24.003], [-6.692, 4.501, 24.003], [-10.969, 7.061, 24.003], [-9.544, 4.501, 24.003], [-13.821, 7.061, 24.003], [-12.395, 4.501, 24.003], [-16.672, 7.061, 24.003], [-15.246, 4.501, 24.003]]}, "structure_relaxed_by_DFT": {"cell_angstrom": [[0.0, 5.12, 0.0], [-14.256, 0.0, 0.0], [0.0, 0.0, 29.503]], "elements": ["O", "O", "O", "O", "O", "O", "Al", "Al", "Al", "Al", "Al", "Al", "O", "O", "O", "O", "O", "O", "Al", "Al", "Al", "Al", "Al", "Al", "O", "O", "O", "O", "O", "O", "O", "O", "O", "O", "O", "O", "Al", "Al", "Al", "Al", "Al", "Al", "O", "O", "O", "O", "O", "O", "Al", "Al", "Al", "Al", "Al", "Al", "O", "O", "O", "O", "O", "O", "O", "O", "O", "O", "O", "O", "Al", "Al", "Al", "Al", "Al", "Al", "O", "O", "O", "O", "O", "O", "Al", "Al", "Al", "Al", "Al", "Al", "O", "O", "O", "O", "O", "O", "Ag", "Ag", "Ag", "Ag", "Ag", "Ag", "Ag", "Ag", "Ag", "Ag", "Ag", "Ag", "Ag", "Ag", "Ag", "Ag", "Ag", "Ag", "Ag", "Ag", "Ag", "Ag", "Ag", "Ag", "Ag", "Ag", "Ag", "Ag", "Ag", "Ag", "Ag", "Ag", "Ag", "Ag", "Ag", "Ag", "Ag", "Ag", "Ag", "Ag"], "positions_angstrom": [[-7.894, 4.013, 5.5], [-3.142, 4.013, 5.5], [-12.646, 4.013, 5.5], [-8.739, 1.453, 5.5], [-3.987, 1.453, 5.5], [-13.491, 1.453, 5.5], [-7.263, 0.559, 5.905], [-2.511, 0.559, 5.905], [-12.015, 0.559, 5.905], [-9.37, 3.12, 5.905], [-4.618, 3.12, 5.905], [-14.122, 3.12, 5.905], [-5.682, 4.595, 6.42], [-0.93, 4.595, 6.42], [-10.434, 4.595, 6.42], [-6.199, 2.035, 6.42], [-1.447, 2.035, 6.42], [-10.951, 2.035, 6.42], [-7.113, 3.477, 7.186], [-2.361, 3.477, 7.186], [-11.865, 3.477, 7.186], [-9.52, 0.916, 7.186], [-4.768, 0.916, 7.186], [-0.016, 0.916, 7.186], [-7.862, 0.176, 7.635], [-3.11, 0.176, 7.635], [-12.614, 0.176, 7.635], [-8.772, 2.736, 7.635], [-4.019, 2.736, 7.635], [-13.524, 2.736, 7.635], [-5.49, 1.002, 8.912], [-0.738, 1.002, 8.912], [-10.242, 1.002, 8.912], [-6.391, 3.562, 8.912], [-1.639, 3.562, 8.912], [-11.143, 3.562, 8.912], [-9.502, 2.791, 9.304], [-4.75, 2.791, 9.304], [-14.254, 2.791, 9.304], [-7.13, 0.23, 9.304], [-2.378, 0.23, 9.304], [-11.882, 0.23, 9.304], [-8.048, 1.672, 9.998], [-3.296, 1.672, 9.998], [-12.8, 1.672, 9.998], [-8.584, 4.233, 9.998], [-3.832, 4.233, 9.998], [-13.336, 4.233, 9.998], [-9.503, 0.555, 10.698], [-4.751, 0.555, 10.694], [-14.255, 0.554, 10.698], [-7.13, 3.115, 10.694], [-2.377, 3.115, 10.698], [-11.882, 3.114, 10.698], [-5.486, 2.346, 11.076], [-0.734, 2.345, 11.08], [-10.238, 2.344, 11.081], [-6.394, 4.906, 11.076], [-1.642, 4.905, 11.081], [-11.146, 4.905, 11.08], [-7.852, 3.18, 12.375], [-3.099, 3.178, 12.38], [-12.603, 3.175, 12.378], [-8.782, 0.617, 12.38], [-4.028, 0.62, 12.374], [-13.534, 0.615, 12.378], [-7.13, 4.991, 12.791], [-2.38, 4.99, 12.799], [-11.877, 4.991, 12.798], [-9.501, 2.43, 12.8], [-4.75, 2.432, 12.791], [-0.004, 2.43, 12.797], [-5.683, 3.867, 13.546], [-0.937, 3.866, 13.565], [-10.432, 3.866, 13.562], [-6.197, 1.307, 13.546], [-1.45, 1.306, 13.561], [-10.944, 1.306, 13.566], [-7.199, 2.79, 14.132], [-2.465, 2.79, 14.154], [-11.957, 2.787, 14.141], [-9.416, 0.229, 14.155], [-4.68, 0.231, 14.132], [-14.182, 0.226, 14.141], [-7.882, 4.474, 14.499], [-3.162, 4.472, 14.494], [-12.656, 4.47, 14.485], [-8.718, 1.912, 14.493], [-3.997, 1.914, 14.499], [-13.484, 1.91, 14.486], [-5.281, 7.138, 16.792], [-3.837, 4.573, 16.898], [-8.125, 7.135, 16.895], [-6.678, 4.578, 16.79], [-10.961, 7.142, 16.911], [-9.579, 4.583, 16.955], [-13.846, 7.134, 16.854], [-12.371, 4.574, 16.861], [-16.638, 7.141, 16.954], [-15.253, 4.581, 16.904], [-5.273, 3.682, 19.168], [-3.851, 6.248, 19.211], [-8.109, 3.687, 19.21], [-6.689, 6.242, 19.167], [-10.986, 3.68, 19.231], [-9.528, 6.251, 19.239], [-13.811, 3.676, 19.197], [-12.407, 6.236, 19.198], [-16.688, 3.692, 19.237], [-15.233, 6.24, 19.228], [-5.267, 5.348, 21.538], [-3.841, 2.788, 21.538], [-8.118, 5.348, 21.538], [-6.693, 2.788, 21.538], [-10.97, 5.348, 21.538], [-9.544, 2.788, 21.538], [-13.821, 5.348, 21.538], [-12.395, 2.788, 21.538], [-16.672, 5.348, 21.538], [-15.246, 2.788, 21.538], [-5.267, 7.055, 23.891], [-3.841, 4.494, 23.891], [-8.118, 7.055, 23.891], [-6.693, 4.494, 23.891], [-10.97, 7.055, 23.891], [-9.544, 4.494, 23.891], [-13.821, 7.055, 23.891], [-12.395, 4.494, 23.891], [-16.672, 7.055, 23.891], [-15.246, 4.494, 23.891]]}, "run_times": ["search of a film's placings with PET-MAD (130 atoms): 76 s on 16 vCPUs (AMD EPYC).", "r²SCAN+rVV10 relaxation of a slab, 5 runs (40 to 130 atoms): 50 to 213 s each on 16 vCPUs (AMD EPYC, Intel Xeon).", "r²SCAN+rVV10 levels of a slab (130 atoms): 92 s on 16 vCPUs (AMD EPYC)."]}